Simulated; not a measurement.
{"formula": "Sr2Zn3F10", "space_group": "C2/m", "property": "phonon spectrum", "method": {"name": "harmonic phonons by finite displacements in r²SCAN", "program": "Our DFT code for the forces and phonopy 4.13 for the interpolation, with our own scripts for the force constants and sums", "known_error": "In our tests of r²SCAN, 11 of 136 crystals with a measured structure had an imaginary mode, and in 7 crystals whose lowest mode was at 20i to 73i cm⁻¹, VASP's lay within 9 cm⁻¹ of it."}, "notes": ["The force constants are from frozen waves at 6 distinct wavevectors, on a superlattice that is at least 11 Å across.", "The LO–TO splitting is from Born charges and ε∞ found by perturbation theory in our DFT code with r²SCAN.", "The optical frequencies at Γ are without the shift of the longitudinal modes.", "The zone's boundary is listed only where a wave doubles the cell.", "The dispersion's lines are in the reciprocal axes of the conventional cell, and run from Γ up to the wave that doubles the primitive cell. A point with * is interpolated, which is least sure for the lowest branches, and can make a real mode imaginary. At ζ = 0 the longitudinal modes have their shift for that direction.", "A negative frequency is an imaginary one.", "Wavevectors q are in the reciprocal axes of the conventional cell.", "The remaining notes are on the crystal's structure and ground state.", "The gap of a halide in r²SCAN is typically 25 to 35% too narrow, by our tests."], "caution": "Some of these results are doubtful; see the notes after them.", "values": {"has_imaginary_modes": true, "most_imaginary_frequency_cm-1": -110, "most_imaginary_at": "q = (1, 0, 0)", "highest_frequency_cm-1": 536, "optical_frequencies_at_gamma_cm-1": [-106, -65, -57, -32, 32, 49, 66, 74, 75, 79, 87, 90, 92, 92, 98, 102, 111, 113, 121, 122, 128, 132, 134, 138, 138, 143, 150, 152, 158, 160, 166, 168, 177, 178, 180, 184, 185, 186, 197, 198, 199, 201, 204, 210, 211, 212, 218, 228, 239, 252, 254, 259, 259, 265, 272, 274, 278, 279, 282, 296, 300, 305, 310, 312, 319, 332, 337, 347, 366, 370, 380, 382, 382, 399, 402, 403, 414, 426, 434, 434, 448, 478, 478, 479, 507, 522, 533], "highest_longitudinal_frequency_at_gamma_cm-1": 536, "frequencies_at_zone_boundary_cm-1": {"q = (1, 0, 0)": [-110, -78, -45, -23, 44, 44, 50, 52, 57, 68, 71, 78, 80, 91, 93, 95, 95, 98, 100, 102, 119, 121, 125, 126, 127, 129, 130, 138, 151, 152, 154, 155, 166, 167, 169, 173, 176, 177, 183, 186, 187, 188, 196, 197, 204, 209, 212, 214, 220, 238, 241, 254, 254, 255, 257, 266, 267, 270, 277, 284, 285, 288, 294, 298, 303, 305, 331, 331, 338, 341, 350, 358, 361, 371, 381, 385, 389, 398, 404, 421, 443, 452, 459, 460, 466, 488, 490, 514, 521, 530], "q = (0, 0, 1/2)": [-105, -71, -54, -35, 40, 46, 50, 50, 60, 70, 72, 72, 73, 83, 93, 95, 101, 103, 106, 107, 121, 121, 122, 125, 131, 135, 140, 140, 144, 148, 151, 157, 158, 162, 164, 165, 173, 182, 186, 188, 190, 195, 198, 200, 207, 209, 209, 214, 220, 233, 241, 249, 250, 260, 263, 264, 265, 271, 275, 280, 280, 284, 297, 300, 310, 312, 312, 326, 336, 340, 347, 361, 380, 380, 384, 396, 397, 398, 404, 419, 426, 431, 439, 475, 478, 491, 494, 501, 524, 533], "q = (1, 0, 1/2)": [-98, -80, -59, -57, 38, 51, 51, 63, 64, 66, 70, 73, 87, 92, 92, 94, 101, 104, 108, 113, 114, 116, 118, 127, 128, 139, 144, 146, 147, 150, 150, 154, 155, 158, 163, 163, 166, 173, 181, 181, 190, 194, 198, 200, 207, 209, 212, 217, 218, 235, 236, 249, 250, 253, 261, 268, 272, 273, 276, 278, 289, 294, 297, 300, 307, 319, 320, 328, 331, 341, 356, 356, 361, 381, 382, 389, 393, 396, 396, 404, 441, 443, 459, 466, 473, 480, 500, 514, 522, 530], "q = (1/2, 1/2, 0)": [-86, -86, 29, 44, 50, 60, 60, 72, 75, 76, 83, 85, 88, 88, 94, 96, 106, 111, 111, 113, 118, 122, 122, 125, 132, 136, 140, 143, 146, 153, 157, 158, 163, 165, 171, 176, 181, 183, 186, 188, 190, 194, 196, 198, 203, 209, 211, 214, 220, 224, 227, 232, 233, 247, 252, 257, 271, 275, 276, 281, 281, 291, 305, 307, 315, 323, 327, 332, 340, 351, 354, 356, 360, 371, 377, 386, 393, 399, 419, 429, 433, 435, 456, 458, 480, 480, 485, 512, 517, 518], "q = (1/2, 1/2, 1/2)": [-75, -71, 27, 38, 46, 49, 55, 60, 68, 73, 82, 82, 86, 88, 89, 97, 103, 111, 112, 113, 116, 118, 124, 126, 128, 134, 137, 144, 145, 151, 153, 165, 166, 169, 173, 175, 178, 180, 182, 187, 191, 198, 201, 201, 206, 210, 215, 215, 216, 221, 228, 242, 249, 253, 256, 264, 264, 269, 275, 276, 281, 286, 294, 309, 318, 321, 328, 334, 335, 343, 351, 355, 365, 370, 383, 388, 396, 400, 416, 417, 420, 451, 451, 457, 479, 483, 495, 510, 516, 519]}, "dispersion_cm-1": {"(ζ, 0, 0)": {"ζ = 0": [-106, -65, -50, -32, 0, 0, 0, 32, 53, 66, 74, 75, 79, 87, 91, 92, 92, 97, 102, 111, 113, 121, 122, 129, 133, 134, 138, 138, 150, 152, 158, 159, 160, 168, 176, 177, 178, 180, 184, 185, 186, 198, 199, 201, 204, 209, 211, 212, 214, 227, 239, 252, 255, 259, 259, 265, 272, 274, 276, 279, 282, 284, 297, 300, 305, 310, 312, 319, 335, 337, 347, 370, 378, 380, 382, 382, 399, 402, 403, 426, 434, 434, 445, 475, 478, 478, 491, 507, 522, 536], "ζ = 1/2*": [-108, -72, -48, -28, 25, 28, 42, 49, 60, 65, 70, 73, 80, 82, 87, 91, 98, 98, 103, 109, 114, 123, 125, 128, 131, 132, 136, 144, 144, 152, 155, 158, 161, 168, 171, 174, 179, 181, 183, 186, 187, 193, 196, 200, 201, 211, 211, 213, 218, 231, 241, 251, 254, 258, 262, 263, 271, 271, 277, 277, 287, 287, 298, 301, 301, 307, 316, 330, 333, 342, 347, 368, 373, 375, 383, 384, 387, 400, 402, 425, 442, 443, 447, 467, 474, 485, 491, 510, 522, 533], "ζ = 1": [-110, -78, -45, -23, 44, 44, 50, 52, 57, 68, 71, 78, 80, 91, 93, 95, 95, 98, 100, 102, 119, 121, 125, 126, 127, 129, 130, 138, 151, 152, 154, 155, 166, 167, 169, 173, 176, 177, 183, 186, 187, 188, 196, 197, 204, 209, 212, 214, 220, 238, 241, 254, 254, 255, 257, 266, 267, 270, 277, 284, 285, 288, 294, 298, 303, 305, 331, 331, 338, 341, 350, 358, 361, 371, 381, 385, 389, 398, 404, 421, 443, 452, 459, 460, 466, 488, 490, 514, 521, 530]}, "(0, ζ, 0)": {"ζ = 0": [-106, -57, -52, -32, 0, 0, 0, 32, 49, 73, 75, 79, 82, 87, 90, 92, 92, 102, 111, 113, 121, 122, 128, 131, 132, 138, 138, 143, 146, 150, 152, 160, 166, 168, 174, 177, 178, 181, 184, 185, 186, 197, 199, 199, 201, 204, 210, 211, 212, 218, 228, 239, 252, 255, 259, 260, 265, 274, 278, 279, 282, 292, 296, 305, 310, 312, 316, 319, 332, 337, 366, 368, 370, 380, 382, 397, 399, 402, 414, 426, 434, 434, 442, 448, 478, 479, 499, 507, 522, 533], "ζ = 1/2*": [-88, -84, 19, 44, 52, 60, 66, 70, 77, 78, 80, 84, 86, 89, 93, 104, 105, 110, 112, 114, 114, 121, 123, 124, 133, 138, 140, 143, 145, 147, 159, 160, 162, 168, 170, 172, 181, 183, 184, 189, 192, 192, 196, 203, 205, 208, 212, 212, 220, 223, 228, 232, 238, 246, 247, 262, 272, 272, 275, 278, 281, 293, 307, 311, 311, 322, 328, 332, 340, 349, 352, 357, 370, 371, 377, 385, 391, 393, 422, 423, 437, 446, 448, 457, 478, 481, 487, 514, 516, 518], "ζ = 1": [-110, -78, -45, -23, 44, 44, 50, 52, 57, 68, 71, 78, 80, 91, 93, 95, 95, 98, 100, 102, 119, 121, 125, 126, 127, 129, 130, 138, 151, 152, 154, 155, 166, 167, 169, 173, 176, 177, 183, 186, 187, 188, 196, 197, 204, 209, 212, 214, 220, 238, 241, 254, 254, 255, 257, 266, 267, 270, 277, 284, 285, 288, 294, 298, 303, 305, 331, 331, 338, 341, 350, 358, 361, 371, 381, 385, 389, 398, 404, 421, 443, 452, 459, 460, 466, 488, 490, 514, 521, 530]}, "(0, 0, ζ)": {"ζ = 0": [-106, -65, -45, -32, 0, 0, 0, 32, 50, 66, 74, 75, 84, 87, 92, 92, 97, 98, 102, 111, 120, 121, 122, 128, 134, 138, 138, 142, 150, 151, 152, 158, 160, 167, 168, 177, 178, 180, 184, 185, 186, 198, 198, 199, 201, 204, 211, 212, 217, 227, 239, 252, 255, 259, 259, 259, 272, 274, 275, 279, 281, 282, 300, 305, 310, 312, 319, 320, 335, 337, 347, 367, 371, 380, 382, 382, 399, 402, 403, 416, 426, 434, 436, 478, 478, 479, 507, 507, 522, 535], "ζ = 1/8*": [-106, -66, -43, -36, 11, 13, 27, 36, 50, 66, 73, 75, 83, 89, 89, 92, 96, 100, 102, 110, 120, 120, 123, 128, 134, 136, 140, 142, 149, 152, 153, 158, 159, 167, 169, 175, 178, 179, 180, 187, 190, 196, 198, 200, 202, 204, 211, 212, 217, 227, 241, 251, 253, 257, 260, 263, 271, 272, 277, 277, 280, 283, 300, 305, 309, 312, 319, 321, 330, 342, 347, 366, 372, 380, 382, 383, 399, 401, 404, 417, 426, 434, 439, 471, 478, 485, 504, 509, 522, 534], "ζ = 1/4*": [-106, -69, -44, -39, 24, 26, 45, 48, 54, 64, 71, 73, 81, 84, 90, 94, 96, 101, 103, 108, 118, 122, 123, 129, 133, 134, 138, 143, 147, 151, 154, 156, 161, 164, 164, 170, 176, 179, 183, 186, 193, 194, 198, 202, 202, 207, 210, 216, 216, 228, 245, 248, 251, 257, 262, 267, 268, 272, 275, 278, 281, 284, 300, 304, 308, 312, 316, 326, 328, 344, 347, 363, 378, 380, 382, 383, 399, 400, 404, 419, 426, 435, 442, 467, 478, 489, 499, 507, 523, 534], "ζ = 1/2": [-105, -71, -54, -35, 40, 46, 50, 50, 60, 70, 72, 72, 73, 83, 93, 95, 101, 103, 106, 107, 121, 121, 122, 125, 131, 135, 140, 140, 144, 148, 151, 157, 158, 162, 164, 165, 173, 182, 186, 188, 190, 195, 198, 200, 207, 209, 209, 214, 220, 233, 241, 249, 250, 260, 263, 264, 265, 271, 275, 280, 280, 284, 297, 300, 310, 312, 312, 326, 336, 340, 347, 361, 380, 380, 384, 396, 397, 398, 404, 419, 426, 431, 439, 475, 478, 491, 494, 501, 524, 533]}}, "density_of_states": {"bin_width_cm-1": 40, "percent_of_modes": [1, 8, 11, 12, 12, 9, 9, 7, 6, 7, 4, 4, 4, 1], "percent_imaginary": 3.6}, "mean_frequency_cm-1": null, "zero_point_energy_meV_per_atom": null, "vibrational_entropy_J_per_K_mol_atoms": null, "isochoric_heat_capacity_J_per_K_mol_atoms": null}, "structure": {"cell": {"a": 18.15, "b": 5.91, "c": 7.525, "beta": 110.53}, "sites": [["Sr", "4i", 0.1151, 0, 0.7112], ["Sr", "4i", 0.2223, 0, 0.3217], ["Zn", "4g", 0, 0.2377, 0], ["Zn", "4i", 0.3234, 0, 0.9709], ["Zn", "4i", 0.4246, 0, 0.545], ["F", "4e", 0.25, 0.25, 0], ["F", "4h", 0, 0.2632, 0.5], ["F", "4i", 0.0082, 0, 0.1955], ["F", "4i", 0.2584, 0, 0.7018], ["F", "4i", 0.3645, 0, 0.2544], ["F", "4i", 0.4844, 0, 0.8187], ["F", "8j", 0.1158, 0.2255, 0.0454], ["F", "8j", 0.152, 0.2533, 0.4735]], "relaxed_in": "r²SCAN", "starting_structure": "a calculated one from the Alexandria database"}, "ground_state": {"method": "r²SCAN", "program": "our DFT code", "energy_above_hull_meV_per_atom": 36, "magnetic_order": "none"}, "notes_on_the_results": {"notes": ["There are imaginary modes at 6 of the 6 wavevectors that were calculated. The lowest calculated mode is 110i cm⁻¹ at the zone-boundary point q = (1, 0, 0). It has 92% of its kinetic energy on F. F moves furthest. So the crystal would distort at 0 K, unless zero-point motion prevents it. Heat can make such a structure stable, which harmonic phonons can't show.", "The sums over the modes don't count as values, since they need every mode to be real. With every imaginary mode, which is 3.6% of all, taken as a real one of the same size, the sums over the zone give a mean frequency of 233 cm⁻¹, a zero-point energy of 43.4 meV per atom, and at 298 K an entropy of 28.5 and a heat capacity of 22.0 J/(K·mol of atoms)."]}, "run_times": {"this_property": ["Our DFT code, r²SCAN single point, 234 runs: from 9 s (30 atoms, 48 k-points) to 75 s (60 atoms, 24 k-points) on 16 vCPUs, summing to 1.9 h.", "Our DFT code, r²SCAN DFPT permittivity and Born charges with their ground state (30 atoms, 36 k-points, further k-points of its own for the field's response): 32 s on 16 vCPUs (Intel Xeon).", "phonopy, phonon spectrum and thermal properties from given force constants (30 atoms): 20 s on 4 vCPUs (AMD EPYC).", "phonopy, phonon density of states from given force constants (30 atoms): 9 s on 4 vCPUs (AMD EPYC).", "phonopy, phonon dispersion from given force constants (30 atoms): 3 s on 4 vCPUs (AMD EPYC).", "Together these used 30 vCPU-hours."]}}